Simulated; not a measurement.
{"formula": "CrFe6B2", "space_group": "Immm", "property": "magnetic ground state among collinear orders", "method": {"name": "r²SCAN", "program": "dft", "known_error": "On metals of V to Ni other than oxides and halides in our tests, it told rightly whether a magnet has a net moment or is an antiferromagnet in 82 of 96, made strong magnets' net moments 14% too large on average, and gave moments to 13 of 22 that have no magnetic order. Its competing phases and elements may have used any of our builds. Put on one zero, their energies agreed within 0.13 meV per atom in nine of ten, but about one magnetic run in fifty ended in another state."}, "notes": ["The moments are spins alone, and a site's is that within a sphere whose radius is about 0.4 of its atom's shortest bond.", "A label such as Cr1 counts that element's sites, in the structure's order.", "Moments that are too large can reverse the polarisation's sign, as they do in iron.", "r²SCAN puts the magnetic metals Cr, Fe and Co too low in energy beside many of their compounds, so one that has been made can seem unstable, most of all where that element is among its competing phases.", "In our tests r²SCAN made most magnetic metals' net moments too large, a few by over half. A weak moment can be several times too large, and even a large one may not be real."], "caution": "Some of these results are doubtful; see the notes after them.", "structure": {"cell": {"a": 6.719, "b": 7.086, "c": 7.729}, "sites": [["Cr", "2a", 0, 0, 0], ["Cr", "2c", 0.5, 0.5, 0], ["Fe", "8l", 0, 0.2206, 0.2483], ["Fe", "8m", 0.3002, 0, 0.32], ["Fe", "8n", 0.2906, 0.1978, 0], ["B", "4g", 0, 0.36, 0], ["B", "4j", 0.5, 0, 0.1122]], "relaxed_in": "r²SCAN", "starting_structure": "a calculated one from the Alexandria database"}, "values": {"magnetic_order": "ferrimagnetic", "kind_of_order_is_decided_in_this_method": true, "net_moment_μB_per_formula_unit": 10.8, "magnetisation_T": 1.37, "site_moments_μB": {"Cr1": -2.6, "Cr2": -2.74, "Fe1": 2.49, "Fe2": 2.34, "Fe3": 2.27, "B1": -0.14, "B2": -0.11}, "spin_polarisation_at_fermi_level_percent": -24, "list_of_orders": [{"order": "the ground state's order (spins opposed in all of the Cr1–Fe3 pairs at 2.40 Å, all of the Cr2–Fe2 pairs at 2.45 Å, none of the Fe1–Fe2 pairs at 2.45 Å and none of the Fe3–Fe3 pairs at 3.90 Å)", "energy_meV_per_magnetic_atom": 0}, {"order": "spins opposed in half of the Cr1–Fe3 pairs at 2.40 Å, all of the Cr2–Fe2 pairs at 2.45 Å, none of the Fe1–Fe2 pairs at 2.45 Å and all of the Fe3–Fe3 pairs at 3.90 Å", "energy_meV_per_magnetic_atom": 85}, {"order": "spins opposed in half of the Cr1–Fe3 pairs at 2.40 Å, all of the Cr2–Fe2 pairs at 2.45 Å, none of the Fe1–Fe2 pairs at 2.45 Å and none of the Fe3–Fe3 pairs at 3.90 Å", "energy_meV_per_magnetic_atom": 100}]}, "ground_state": {"method": "r²SCAN", "program": "dft", "energy_above_hull_meV_per_atom": 161}, "notes_on_the_results": {"notes": ["By their coarse meshes of k-points, the list's energies can be several meV off.", "The polarisation is averaged over about 0.1 eV, and is negative since it favours the minority spin.", "Spins are opposed in all of the Cr1–Fe3 pairs at 2.40 Å and in all of the Cr2–Fe2 pairs at 2.45 Å.", "This is the lowest state found from 81 collinear starts. The list's distances and energies, per Cr or Fe atom, are from rougher runs with fewer k-points, on the structure relaxed from parallel spins. Some spins of a parallel start turned over by themselves, so there is no relaxed parallel state to compare with. The list leaves out further states, from +117 up."]}}